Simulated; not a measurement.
{"property": "adsorption energy", "adsorbate": "imidazole", "adsorbate_name": "imidazole", "adsorbate_formula": "C3H4N2", "surface": "bare θ-TaN(0001), ending in Ta", "series": ["Adsorption of aromatic rings on bare θ-TaN(0001), ending in Ta, changing the ring"], "definition": "The energy of the slab with one adsorbate, less those of the relaxed clean slab and the free adsorbate, so that a negative one means binding. It has no zero-point, thermal or spin–orbit term.", "method": "Plane-wave PAW DFT, with a dipole correction and Gaussian smearing of 0.2 eV, extrapolated to none. r²SCAN+rVV10 relaxed the slabs at a cutoff of 570 eV with a shifted 2×2 mesh, and their energies are single points with a shifted 3×3 mesh. rev-vdW-DF2 and vdW-DF2 each relaxed the lowest structure and its references again, with no search of its own (so a looser form may be lower in it) and with the slab scaled to its own lattice, at 510 eV (570 for vdW-DF2). The free adsorbate is in a box, at Γ with 0.01 eV of smearing, relaxed from a conformer that the learned potential OrbMol chose. The DFT code's cutoffs are the middle of a smooth edge, and its single points have its search for lower electronic states. The slab's runs have no spin.", "slab": "The slab was cut from the bulk crystal, with 7 atomic layers, and Ta outermost on both sides. The lowest 3 are held at the bulk's places. Its cell has 48 Ta and 36 N, and one adsorbate on one side, which is 1.12 per nm².", "search": "The learned potential PET-MAD with D3 and another learned potential proposed poses from 240 starts and 48 further moves. DFT took a few steps in 8 trials, and went on to relax 2. The search was for the whole molecule, and didn't look for its reactions, whose products may lie much lower. Starts were put in contact, so a barrier may lie between the gas and a structure here.", "known_errors": "Against 5 measured energies of small molecules on RuO₂, IrO₂ and TiN, r²SCAN+rVV10 failed our check. It missed them by 0.47 eV on average (41% of their mean), mostly binding too strongly. The other methods' errors in the energies were 31% in rev-vdW-DF2, 17% in vdW-DF2 and 36% in RPBE. Against the RPA on its own structures, on Cu, Ru, Mo and TiN, r²SCAN+rVV10 bound molecules more strongly by 0.42 eV on average (44%, in 38 cases), and atoms and radicals by 0.45 eV (12%, in 17). rev-vdW-DF2 did so by 21% and 13%. In 70 random cases, two searches that were at least as thorough as this one differed by over 0.05 eV in five (by up to 1.2 eV, or about 50%), and in a sixth only one of them found a minimum with the molecule whole. So a lower structure is missed in a few per cent or more. In 25 cases, 1.3 to 2 times the area moved the energy by 0.02 eV on average (1%), and 0.19 at most. On ten metallic faces two more held layers moved CO's and O's energies by 0.06 eV on average (2%), and by 0.13 at most.", "notes": ["θ-TaN has the structure of WC, and isn't the usual hexagonal phase, ε. Barrier films are mostly cubic or amorphous.", "The energies here count from a higher, metastable form."], "adsorption_energy_eV": {"r²SCAN+rVV10": -3.83, "rev-vdW-DF2": -3.22, "vdW-DF2": -1.86}, "agreement": "The 3 functionals agree on the sign. They span 1.97 eV, or 51% of r²SCAN+rVV10's value.", "log10_of_the_desorption_rate_per_s": {"about": "Only an estimate, which takes the binding energy for the barrier. Its prefactor of 1e16 per second is assumed, and could be off by two or three powers of ten. Each 0.1 eV of error in the energy is about another, and r²SCAN+rVV10 mostly binds too strongly, so the true rate is probably higher, and may lie outside the range. A reaction may come first.", "150 °C": {"r²SCAN+rVV10": -30, "range_over_the_functionals": [-30, -6]}, "300 °C": {"r²SCAN+rVV10": -18, "range_over_the_functionals": [-18, 0]}}, "in_r²SCAN+rVV10": {"geometry": {"about": "A bond here is a distance within 0.4 Å of the sum of two covalent radii, or 0.3 Å with H.", "binding": "2 of its N are each bonded to 1 Ta of the surface; 1 of its C is bonded to 1 Ta of the surface; 1 of its C is bonded to 3 Ta of the surface; 1 of its C is bonded to 2 Ta of the surface.", "bonds_to_the_surface": {"adsorbate N (which had bonds to 2 C) to surface Ta (which had 3 N among its neighbours)": {"ang": [2.06], "bond_index_ICOBI": [0.63]}, "adsorbate N (which had bonds to 2 C and 1 H) to surface Ta (which had 3 N among its neighbours)": {"ang": [2.12], "bond_index_ICOBI": [0.47]}, "adsorbate C (which had bonds to 1 C, 1 H and 1 N) to surface Ta (which had 3 N among its neighbours)": {"ang": [2.31, 2.4, 2.44], "bond_index_ICOBI": [0.46, 0.29, 0.33]}, "adsorbate C (which had bonds to 1 H and 2 N) to surface Ta (which had 3 N among its neighbours)": {"ang": [2.33, 2.48, 2.48], "bond_index_ICOBI": [0.31, 0.31, 0.24]}}, "height_of_its_lowest_C_over_the_outermost_Ta_ang": 1.74, "its_most_changed_bonds_free_and_adsorbed_ang": {"C–C": [[1.368, 1.532]], "C–N": [[1.311, 1.446], [1.361, 1.486], [1.374, 1.467], [1.372, 1.447]], "C–H": [[1.078, 1.113], [1.078, 1.09], [1.076, 1.088]]}, "largest_move_in_the_slab_but_for_H_ang": {"Ta": 0.08}, "shortest_distance_to_its_periodic_images_ang": 6.38}, "parts_of_the_energy_eV": {"straining_the_slab": 0.16, "straining_the_adsorbate": 3.79, "between_its_periodic_images_without_the_slab": 0.01, "joining_the_two_in_those_shapes": -7.79}, "rVV10's_term_within_the_whole_eV": -0.56, "bader_charges_e": {"net_on_the_adsorbate's_atoms": -1.68, "at_its_closest_bonds_before_and_after": {"adsorbate N (which had bonds to 2 C)": [-1.19, -1.03], "adsorbate N (which had bonds to 2 C and 1 H)": [-1.3, -1.15], "adsorbate C (which had bonds to 1 C, 1 H and 1 N)": [0.37, -0.1], "adsorbate C (which had bonds to 1 H and 2 N)": [1.07, 0.12]}}, "dipole_of_the_free_adsorbate_debye": 3.76, "work_function_clean_and_covered_eV": [5.23, 4.06], "d_band_centre_of_the_clean_site_from_the_fermi_level_eV": {"Ta": 1.42}, "other_relaxed_structures": [{"binding": "2 of its N are each bonded to 1 Ta of the surface; 1 of its C is bonded to 1 Ta of the surface; 2 of its C are each bonded to 2 Ta of the surface.", "closest_bonds": ["adsorbate N (which had bonds to 2 C) to surface Ta (which had 3 N among its neighbours), 2.08 Å", "adsorbate N (which had bonds to 2 C and 1 H) to surface Ta (which had 3 N among its neighbours), 2.13 Å"], "energy_from_the_same_zero_eV": -3.63}], "structure": {"about": "In Å, from the slab's nearest atom, with z along the outward normal.", "cell_ang": [[10.15, 0.0, 0.0], [-5.075, 8.79, 0.0], [0.0, 0.0, 30.0]], "adsorbate": ["C 1.18 0.92 1.88", "C 2.55 0.24 1.92", "N 2.26 -1.19 2.08", "C 0.83 -1.34 1.71", "N 0.17 -0.10 2.05", "H 1.00 1.79 2.51", "H 3.30 0.57 2.63", "H 2.56 -1.62 2.94", "H 0.36 -2.23 2.20"], "nearest_atoms_of_the_slab": ["Ta 0.00 0.00 0.00", "Ta 2.64 -1.50 0.01", "Ta 2.59 1.47 -0.04", "Ta 0.06 -2.93 -0.03", "Ta 0.05 2.95 -0.03", "N 0.91 -1.47 -1.49", "Ta 5.19 0.00 -0.04", "N 0.89 1.46 -1.49", "N 3.44 -0.02 -1.49", "Ta -2.53 -1.48 -0.05", "Ta -2.53 1.48 -0.04", "Ta 2.61 -4.41 -0.06"]}}, "as_the_other_functionals_relaxed_it": {"rev-vdW-DF2": {"lattice_longer_by_percent": 0.3, "bond_from_its_N_to_Ta_ang": 2.07}, "vdW-DF2": {"lattice_longer_by_percent": 2.7, "binding": "2 of its N are each bonded to 1 Ta of the surface; 2 of its C are each bonded to 1 Ta of the surface; 1 of its C is bonded to 2 Ta of the surface.", "bond_from_its_N_to_Ta_ang": 2.11}}, "orbital_levels_from_the_vacuum_eV": {"about": "An empty level within 1.2 eV of the vacuum is left out.", "r²SCAN+rVV10": {"free_adsorbate": {"highest_filled": -5.85}}}, "runs_below": "They are those on the slab with its adsorbate, and any that ran out of memory. The references' had like inputs, and are left out with their warnings. The first steps were stopped after six on purpose, which the DFT code can call a failure.", "run_times": ["relaxations with a learned potential, and not DFT (93 atoms): 24 s on one shared H100.", "search for poses with the learned potential PET-MAD-S 1.6.0 and D3 (93 atoms): 908 s on 16 vCPUs (AMD EPYC).", "r²SCAN+rVV10 first steps from several poses in the DFT code, 2 runs (93 atoms): 1,506 to 1,606 s each on 8 vCPUs (Intel Xeon).", "r²SCAN+rVV10 relaxation (93 atoms): 540 s on 8 vCPUs (Intel Xeon).", "run in the DFT code that needed more memory, 2 runs: 762 to 838 s each on 8 vCPUs (AMD EPYC).", "r²SCAN+rVV10 single point (93 atoms): 1,249 s on 16 vCPUs (Intel Xeon).", "r²SCAN+rVV10 single point (93 atoms): 1,427 s on 8 vCPUs (Intel Xeon).", "rev-vdW-DF2 relaxation (93 atoms): 212 s on 8 vCPUs (AMD EPYC).", "rev-vdW-DF2 single point (93 atoms): 200 s on 8 vCPUs (Intel Xeon).", "vdW-DF2 relaxation (93 atoms): 300 s on 8 vCPUs (AMD EPYC).", "vdW-DF2 single point (93 atoms): 261 s on 8 vCPUs (Intel Xeon)."]}